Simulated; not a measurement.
{"series": "X• + HF → X–F + H (X is the site's own atom), at the dangling bond that H109 leaves in a stack of SiO₂ on Si(001) (model 3), and in stacks of the same bonding, by the channel's share of Ge", "what_changes": "the channel's share of Ge", "about": "These values are gathered from the members' own records, and the series may have further members that aren't given here. A pair of members is compared in the methods that have both. The methods disagree on it if two put it in opposite orders, each by more than any stated margin, and it's otherwise too close to tell if one is within that margin. Signs are counted likewise. A percentage is null where the mean size is within the margin. Agreement between methods doesn't show that they're right.", "quantities": [{"quantity": "the barrier from the start, in eV", "methods_and_checks": [{"for": ["25%: a dangling bond on Si, backed by two Si and one Ge (a model of the Pb1 centre), with Si₀.₇₅Ge₀.₂₅"], "about": "Plane-wave PAW DFT, with waves that fade out about a cutoff of 510 eV and end at 561, the one k-point (¼, ¼, ¼) and 0.01 eV of Gaussian smearing. A learned potential proposed each route, and r²SCAN and HSE06 each relaxed its ends and its elastic band, unless a member's note says otherwise. The other hybrids are single points on HSE06's path, and the other functionals on r²SCAN's. Each member has its own lowest route, so the partner atoms can differ, as well as what the series changes. A route has a start and an end. Each is this route's own local minimum, with the reactants or the products side by side, and their lowest form can lie well under it. A site alone was relaxed once from the clean stack's structure, with no search for lower forms. Against 10 measured activation energies of H₂'s reaction with dangling bonds and of the H's loss, with zero-point terms, HSE06 was 0.35 eV off on average (16% of their size). That missed our marks, but beat predicting no change between like cases. The others' mean misses were: HISS 0.36 eV (17%), r²SCAN 0.39 eV (18%). At the Si and Ge of a channel, its barriers counted from H₂ in the gas were on average 0.33 eV too low (21%), and its energies to free an H atom 0.48 eV too high (18%). Some of the measured barriers count from H₂ dissolved in the oxide, which could move that first error by 0.1 eV (6%) either way. Those are all in Si, SiGe, SiC or SiO₂, and no other material's, passivant's or step's energy was checked. On SiO₂ on strained Si₀.₇₅Ge₀.₂₅(001): The disorder of so small a cell leaves a built-in field of about 0.5 V/nm in the film, in HSE06, which shifts its levels with depth. The alloy's order has two planes of pure Si and two of half Ge in turn, which a trend with depth will follow. The three planes beside interface 2 have no Ge."}, {"for": ["50%: a dangling bond on Si, backed by two Si and one Ge (a model of the Pb1 centre), with Si₀.₅Ge₀.₅"], "about": "Plane-wave PAW DFT, with waves that fade out about a cutoff of 510 eV and end at 561, the one k-point (¼, ¼, ¼) and 0.01 eV of Gaussian smearing. A learned potential proposed each route, and r²SCAN and HSE06 each relaxed its ends and its elastic band, unless a member's note says otherwise. The other hybrids are single points on HSE06's path, and the other functionals on r²SCAN's. Each member has its own lowest route, so the partner atoms can differ, as well as what the series changes. A route has a start and an end. Each is this route's own local minimum, with the reactants or the products side by side, and their lowest form can lie well under it. A site alone was relaxed once from the clean stack's structure, with no search for lower forms. Against 10 measured activation energies of H₂'s reaction with dangling bonds and of the H's loss, with zero-point terms, HSE06 was 0.35 eV off on average (16% of their size). That missed our marks, but beat predicting no change between like cases. The others' mean misses were: HISS 0.36 eV (17%), r²SCAN 0.39 eV (18%). At the Si and Ge of a channel, its barriers counted from H₂ in the gas were on average 0.33 eV too low (21%), and its energies to free an H atom 0.48 eV too high (18%). Some of the measured barriers count from H₂ dissolved in the oxide, which could move that first error by 0.1 eV (6%) either way. Those are all in Si, SiGe, SiC or SiO₂, and no other material's, passivant's or step's energy was checked. On SiO₂ on strained Si₀.₅Ge₀.₅(001): The disorder of so small a cell leaves a built-in field of about 0.5 V/nm in the film, in HSE06, which shifts its levels with depth."}], "members": [{"member": "25%: a dangling bond on Si, backed by two Si and one Ge (a model of the Pb1 centre), with Si₀.₇₅Ge₀.₂₅", "note": "In HSE06 and r²SCAN the program warned that an end may lie above its minimum, which would make the barrier from it too low. In HSE06 the path passes a well of at least 0.23 eV, so it is more than one step, and only one of its tops was climbed. In HSE06 the path dips at least 0.08 eV under its start on that side of the top, so the barrier from that dip is higher. In r²SCAN the path passes a well of at least 0.24 eV, so it is more than one step, and only one of its tops was climbed. In r²SCAN the path dips at least 0.05 eV under its start on that side of the top, so the barrier from that dip is higher."}, {"member": "50%: a dangling bond on Si, backed by two Si and one Ge (a model of the Pb1 centre), with Si₀.₅Ge₀.₅", "note": "In HSE06 and r²SCAN the H that is given off ends bonded to Si99, and not as a free atom."}]}, {"quantity": "the reverse barrier, in eV", "methods_and_checks": [{"for": ["25%: a dangling bond on Si, backed by two Si and one Ge (a model of the Pb1 centre), with Si₀.₇₅Ge₀.₂₅"], "about": "Plane-wave PAW DFT, with waves that fade out about a cutoff of 510 eV and end at 561, the one k-point (¼, ¼, ¼) and 0.01 eV of Gaussian smearing. A learned potential proposed each route, and r²SCAN and HSE06 each relaxed its ends and its elastic band, unless a member's note says otherwise. The other hybrids are single points on HSE06's path, and the other functionals on r²SCAN's. Each member has its own lowest route, so the partner atoms can differ, as well as what the series changes. A route has a start and an end. Each is this route's own local minimum, with the reactants or the products side by side, and their lowest form can lie well under it. A site alone was relaxed once from the clean stack's structure, with no search for lower forms. Against 10 measured activation energies of H₂'s reaction with dangling bonds and of the H's loss, with zero-point terms, HSE06 was 0.35 eV off on average (16% of their size). That missed our marks, but beat predicting no change between like cases. The others' mean misses were: HISS 0.36 eV (17%), r²SCAN 0.39 eV (18%). At the Si and Ge of a channel, its barriers counted from H₂ in the gas were on average 0.33 eV too low (21%), and its energies to free an H atom 0.48 eV too high (18%). Some of the measured barriers count from H₂ dissolved in the oxide, which could move that first error by 0.1 eV (6%) either way. Those are all in Si, SiGe, SiC or SiO₂, and no other material's, passivant's or step's energy was checked. On SiO₂ on strained Si₀.₇₅Ge₀.₂₅(001): The disorder of so small a cell leaves a built-in field of about 0.5 V/nm in the film, in HSE06, which shifts its levels with depth. The alloy's order has two planes of pure Si and two of half Ge in turn, which a trend with depth will follow. The three planes beside interface 2 have no Ge."}, {"for": ["50%: a dangling bond on Si, backed by two Si and one Ge (a model of the Pb1 centre), with Si₀.₅Ge₀.₅"], "about": "Plane-wave PAW DFT, with waves that fade out about a cutoff of 510 eV and end at 561, the one k-point (¼, ¼, ¼) and 0.01 eV of Gaussian smearing. A learned potential proposed each route, and r²SCAN and HSE06 each relaxed its ends and its elastic band, unless a member's note says otherwise. The other hybrids are single points on HSE06's path, and the other functionals on r²SCAN's. Each member has its own lowest route, so the partner atoms can differ, as well as what the series changes. A route has a start and an end. Each is this route's own local minimum, with the reactants or the products side by side, and their lowest form can lie well under it. A site alone was relaxed once from the clean stack's structure, with no search for lower forms. Against 10 measured activation energies of H₂'s reaction with dangling bonds and of the H's loss, with zero-point terms, HSE06 was 0.35 eV off on average (16% of their size). That missed our marks, but beat predicting no change between like cases. The others' mean misses were: HISS 0.36 eV (17%), r²SCAN 0.39 eV (18%). At the Si and Ge of a channel, its barriers counted from H₂ in the gas were on average 0.33 eV too low (21%), and its energies to free an H atom 0.48 eV too high (18%). Some of the measured barriers count from H₂ dissolved in the oxide, which could move that first error by 0.1 eV (6%) either way. Those are all in Si, SiGe, SiC or SiO₂, and no other material's, passivant's or step's energy was checked. On SiO₂ on strained Si₀.₅Ge₀.₅(001): The disorder of so small a cell leaves a built-in field of about 0.5 V/nm in the film, in HSE06, which shifts its levels with depth."}], "members": [{"member": "25%: a dangling bond on Si, backed by two Si and one Ge (a model of the Pb1 centre), with Si₀.₇₅Ge₀.₂₅", "note": "In HSE06 and r²SCAN the program warned that an end may lie above its minimum, which would make the barrier from it too low. In HSE06 the path passes a well of at least 0.23 eV, so it is more than one step, and only one of its tops was climbed. In HSE06 the path dips at least 0.08 eV under its start on that side of the top, so the barrier from that dip is higher. In r²SCAN the path passes a well of at least 0.24 eV, so it is more than one step, and only one of its tops was climbed. In r²SCAN the path dips at least 0.05 eV under its start on that side of the top, so the barrier from that dip is higher.", "HSE06": 1.25, "HISS": 1.48, "LC-ωPBE": 1.65, "r²SCAN": 1.13, "r²SCAN+rVV10": 1.12, "RPBE": 1.03}, {"member": "50%: a dangling bond on Si, backed by two Si and one Ge (a model of the Pb1 centre), with Si₀.₅Ge₀.₅", "note": "In HSE06 and r²SCAN the H that is given off ends bonded to Si99, and not as a free atom.", "HSE06": 1.57, "HISS": 1.7, "LC-ωPBE": 1.63, "r²SCAN": 1.56, "RPBE": 1.45}]}, {"quantity": "the reaction energy, in eV", "methods_and_checks": [{"for": ["25%: a dangling bond on Si, backed by two Si and one Ge (a model of the Pb1 centre), with Si₀.₇₅Ge₀.₂₅"], "about": "Plane-wave PAW DFT, with waves that fade out about a cutoff of 510 eV and end at 561, the one k-point (¼, ¼, ¼) and 0.01 eV of Gaussian smearing. A learned potential proposed each route, and r²SCAN and HSE06 each relaxed its ends and its elastic band, unless a member's note says otherwise. The other hybrids are single points on HSE06's path, and the other functionals on r²SCAN's. Each member has its own lowest route, so the partner atoms can differ, as well as what the series changes. A route has a start and an end. Each is this route's own local minimum, with the reactants or the products side by side, and their lowest form can lie well under it. A site alone was relaxed once from the clean stack's structure, with no search for lower forms. Against 10 measured activation energies of H₂'s reaction with dangling bonds and of the H's loss, with zero-point terms, HSE06 was 0.35 eV off on average (16% of their size). That missed our marks, but beat predicting no change between like cases. The others' mean misses were: HISS 0.36 eV (17%), r²SCAN 0.39 eV (18%). At the Si and Ge of a channel, its barriers counted from H₂ in the gas were on average 0.33 eV too low (21%), and its energies to free an H atom 0.48 eV too high (18%). Some of the measured barriers count from H₂ dissolved in the oxide, which could move that first error by 0.1 eV (6%) either way. Those are all in Si, SiGe, SiC or SiO₂, and no other material's, passivant's or step's energy was checked. On SiO₂ on strained Si₀.₇₅Ge₀.₂₅(001): The disorder of so small a cell leaves a built-in field of about 0.5 V/nm in the film, in HSE06, which shifts its levels with depth. The alloy's order has two planes of pure Si and two of half Ge in turn, which a trend with depth will follow. The three planes beside interface 2 have no Ge."}, {"for": ["50%: a dangling bond on Si, backed by two Si and one Ge (a model of the Pb1 centre), with Si₀.₅Ge₀.₅"], "about": "Plane-wave PAW DFT, with waves that fade out about a cutoff of 510 eV and end at 561, the one k-point (¼, ¼, ¼) and 0.01 eV of Gaussian smearing. A learned potential proposed each route, and r²SCAN and HSE06 each relaxed its ends and its elastic band, unless a member's note says otherwise. The other hybrids are single points on HSE06's path, and the other functionals on r²SCAN's. Each member has its own lowest route, so the partner atoms can differ, as well as what the series changes. A route has a start and an end. Each is this route's own local minimum, with the reactants or the products side by side, and their lowest form can lie well under it. A site alone was relaxed once from the clean stack's structure, with no search for lower forms. Against 10 measured activation energies of H₂'s reaction with dangling bonds and of the H's loss, with zero-point terms, HSE06 was 0.35 eV off on average (16% of their size). That missed our marks, but beat predicting no change between like cases. The others' mean misses were: HISS 0.36 eV (17%), r²SCAN 0.39 eV (18%). At the Si and Ge of a channel, its barriers counted from H₂ in the gas were on average 0.33 eV too low (21%), and its energies to free an H atom 0.48 eV too high (18%). Some of the measured barriers count from H₂ dissolved in the oxide, which could move that first error by 0.1 eV (6%) either way. Those are all in Si, SiGe, SiC or SiO₂, and no other material's, passivant's or step's energy was checked. On SiO₂ on strained Si₀.₅Ge₀.₅(001): The disorder of so small a cell leaves a built-in field of about 0.5 V/nm in the film, in HSE06, which shifts its levels with depth."}], "members": [{"member": "25%: a dangling bond on Si, backed by two Si and one Ge (a model of the Pb1 centre), with Si₀.₇₅Ge₀.₂₅", "note": "In HSE06 and r²SCAN the program warned that an end may lie above its minimum, which would make the barrier from it too low. In HSE06 the path passes a well of at least 0.23 eV, so it is more than one step, and only one of its tops was climbed. In HSE06 the path dips at least 0.08 eV under its start on that side of the top, so the barrier from that dip is higher. In r²SCAN the path passes a well of at least 0.24 eV, so it is more than one step, and only one of its tops was climbed. In r²SCAN the path dips at least 0.05 eV under its start on that side of the top, so the barrier from that dip is higher.", "HSE06": 0.67, "HISS": 0.62, "LC-ωPBE": 0.57, "r²SCAN": 0.65, "r²SCAN+rVV10": 0.64, "RPBE": 0.68}, {"member": "50%: a dangling bond on Si, backed by two Si and one Ge (a model of the Pb1 centre), with Si₀.₅Ge₀.₅", "note": "In HSE06 and r²SCAN the H that is given off ends bonded to Si99, and not as a free atom.", "HSE06": 0.29, "HISS": 0.31, "LC-ωPBE": 0.33, "r²SCAN": 0.19, "r²SCAN+rVV10": 0.18, "RPBE": 0.35}], "agreement": {"margin": 0.05, "all methods": {"on_each_member's_sign": {"agree": 2, "disagree": 0}, "on_each_pair's_order": {"agree": 1, "disagree": 0}}, "HISS against HSE06": {"on_each_member's_sign": {"agree": 2, "disagree": 0}, "on_each_pair's_order": {"agree": 1, "disagree": 0}, "mean_difference": -0.015, "mean_absolute_difference_as_percent_of_the_mean_size": 7.3, "mean_absolute_difference_in_changes_between_members_as_percent_of_their_mean_size": 18.4}, "LC-ωPBE against HSE06": {"on_each_member's_sign": {"agree": 2, "disagree": 0}, "on_each_pair's_order": {"agree": 1, "disagree": 0}, "mean_difference": -0.03, "mean_absolute_difference_as_percent_of_the_mean_size": 14.6, "mean_absolute_difference_in_changes_between_members_as_percent_of_their_mean_size": 36.8}, "r²SCAN against HSE06": {"on_each_member's_sign": {"agree": 2, "disagree": 0}, "on_each_pair's_order": {"agree": 1, "disagree": 0}, "mean_difference": -0.06, "mean_absolute_difference_as_percent_of_the_mean_size": 12.5, "mean_absolute_difference_in_changes_between_members_as_percent_of_their_mean_size": 21.1}, "r²SCAN+rVV10 against HSE06": {"on_each_member's_sign": {"agree": 2, "disagree": 0}, "on_each_pair's_order": {"agree": 1, "disagree": 0}, "mean_difference": -0.07, "mean_absolute_difference_as_percent_of_the_mean_size": 14.6, "mean_absolute_difference_in_changes_between_members_as_percent_of_their_mean_size": 21.1}, "RPBE against HSE06": {"on_each_member's_sign": {"agree": 2, "disagree": 0}, "on_each_pair's_order": {"agree": 1, "disagree": 0}, "mean_difference": 0.035, "mean_absolute_difference_as_percent_of_the_mean_size": 7.3, "mean_absolute_difference_in_changes_between_members_as_percent_of_their_mean_size": 13.2}}}, {"quantity": "the top's height over the separated reactants, with the site neutral, any molecule in the gas and any carrier at the band edge of the material that each member names, in eV", "methods_and_checks": [{"for": ["25%: a dangling bond on Si, backed by two Si and one Ge (a model of the Pb1 centre), with Si₀.₇₅Ge₀.₂₅"], "about": "Plane-wave PAW DFT, with waves that fade out about a cutoff of 510 eV and end at 561, the one k-point (¼, ¼, ¼) and 0.01 eV of Gaussian smearing. A learned potential proposed each route, and r²SCAN and HSE06 each relaxed its ends and its elastic band, unless a member's note says otherwise. The other hybrids are single points on HSE06's path, and the other functionals on r²SCAN's. Each member has its own lowest route, so the partner atoms can differ, as well as what the series changes. A route has a start and an end. Each is this route's own local minimum, with the reactants or the products side by side, and their lowest form can lie well under it. A site alone was relaxed once from the clean stack's structure, with no search for lower forms. Against 10 measured activation energies of H₂'s reaction with dangling bonds and of the H's loss, with zero-point terms, HSE06 was 0.35 eV off on average (16% of their size). That missed our marks, but beat predicting no change between like cases. The others' mean misses were: HISS 0.36 eV (17%), r²SCAN 0.39 eV (18%). At the Si and Ge of a channel, its barriers counted from H₂ in the gas were on average 0.33 eV too low (21%), and its energies to free an H atom 0.48 eV too high (18%). Some of the measured barriers count from H₂ dissolved in the oxide, which could move that first error by 0.1 eV (6%) either way. Those are all in Si, SiGe, SiC or SiO₂, and no other material's, passivant's or step's energy was checked. On SiO₂ on strained Si₀.₇₅Ge₀.₂₅(001): The disorder of so small a cell leaves a built-in field of about 0.5 V/nm in the film, in HSE06, which shifts its levels with depth. The alloy's order has two planes of pure Si and two of half Ge in turn, which a trend with depth will follow. The three planes beside interface 2 have no Ge."}, {"for": ["50%: a dangling bond on Si, backed by two Si and one Ge (a model of the Pb1 centre), with Si₀.₅Ge₀.₅"], "about": "Plane-wave PAW DFT, with waves that fade out about a cutoff of 510 eV and end at 561, the one k-point (¼, ¼, ¼) and 0.01 eV of Gaussian smearing. A learned potential proposed each route, and r²SCAN and HSE06 each relaxed its ends and its elastic band, unless a member's note says otherwise. The other hybrids are single points on HSE06's path, and the other functionals on r²SCAN's. Each member has its own lowest route, so the partner atoms can differ, as well as what the series changes. A route has a start and an end. Each is this route's own local minimum, with the reactants or the products side by side, and their lowest form can lie well under it. A site alone was relaxed once from the clean stack's structure, with no search for lower forms. Against 10 measured activation energies of H₂'s reaction with dangling bonds and of the H's loss, with zero-point terms, HSE06 was 0.35 eV off on average (16% of their size). That missed our marks, but beat predicting no change between like cases. The others' mean misses were: HISS 0.36 eV (17%), r²SCAN 0.39 eV (18%). At the Si and Ge of a channel, its barriers counted from H₂ in the gas were on average 0.33 eV too low (21%), and its energies to free an H atom 0.48 eV too high (18%). Some of the measured barriers count from H₂ dissolved in the oxide, which could move that first error by 0.1 eV (6%) either way. Those are all in Si, SiGe, SiC or SiO₂, and no other material's, passivant's or step's energy was checked. On SiO₂ on strained Si₀.₅Ge₀.₅(001): The disorder of so small a cell leaves a built-in field of about 0.5 V/nm in the film, in HSE06, which shifts its levels with depth."}], "members": [{"member": "25%: a dangling bond on Si, backed by two Si and one Ge (a model of the Pb1 centre), with Si₀.₇₅Ge₀.₂₅", "note": "In HSE06 and r²SCAN the program warned that an end may lie above its minimum, which would make the barrier from it too low. In HSE06 the path passes a well of at least 0.23 eV, so it is more than one step, and only one of its tops was climbed. In HSE06 the path dips at least 0.08 eV under its start on that side of the top, so the barrier from that dip is higher. In r²SCAN the path passes a well of at least 0.24 eV, so it is more than one step, and only one of its tops was climbed. In r²SCAN the path dips at least 0.05 eV under its start on that side of the top, so the barrier from that dip is higher."}, {"member": "50%: a dangling bond on Si, backed by two Si and one Ge (a model of the Pb1 centre), with Si₀.₅Ge₀.₅", "note": "In HSE06 and r²SCAN the H that is given off ends bonded to Si99, and not as a free atom."}]}, {"quantity": "the reaction energy between the separated reactants and products, in eV", "methods_and_checks": [{"for": ["25%: a dangling bond on Si, backed by two Si and one Ge (a model of the Pb1 centre), with Si₀.₇₅Ge₀.₂₅"], "about": "Plane-wave PAW DFT, with waves that fade out about a cutoff of 510 eV and end at 561, the one k-point (¼, ¼, ¼) and 0.01 eV of Gaussian smearing. A learned potential proposed each route, and r²SCAN and HSE06 each relaxed its ends and its elastic band, unless a member's note says otherwise. The other hybrids are single points on HSE06's path, and the other functionals on r²SCAN's. Each member has its own lowest route, so the partner atoms can differ, as well as what the series changes. A route has a start and an end. Each is this route's own local minimum, with the reactants or the products side by side, and their lowest form can lie well under it. A site alone was relaxed once from the clean stack's structure, with no search for lower forms. Against 10 measured activation energies of H₂'s reaction with dangling bonds and of the H's loss, with zero-point terms, HSE06 was 0.35 eV off on average (16% of their size). That missed our marks, but beat predicting no change between like cases. The others' mean misses were: HISS 0.36 eV (17%), r²SCAN 0.39 eV (18%). At the Si and Ge of a channel, its barriers counted from H₂ in the gas were on average 0.33 eV too low (21%), and its energies to free an H atom 0.48 eV too high (18%). Some of the measured barriers count from H₂ dissolved in the oxide, which could move that first error by 0.1 eV (6%) either way. Those are all in Si, SiGe, SiC or SiO₂, and no other material's, passivant's or step's energy was checked. On SiO₂ on strained Si₀.₇₅Ge₀.₂₅(001): The disorder of so small a cell leaves a built-in field of about 0.5 V/nm in the film, in HSE06, which shifts its levels with depth. The alloy's order has two planes of pure Si and two of half Ge in turn, which a trend with depth will follow. The three planes beside interface 2 have no Ge."}, {"for": ["50%: a dangling bond on Si, backed by two Si and one Ge (a model of the Pb1 centre), with Si₀.₅Ge₀.₅"], "about": "Plane-wave PAW DFT, with waves that fade out about a cutoff of 510 eV and end at 561, the one k-point (¼, ¼, ¼) and 0.01 eV of Gaussian smearing. A learned potential proposed each route, and r²SCAN and HSE06 each relaxed its ends and its elastic band, unless a member's note says otherwise. The other hybrids are single points on HSE06's path, and the other functionals on r²SCAN's. Each member has its own lowest route, so the partner atoms can differ, as well as what the series changes. A route has a start and an end. Each is this route's own local minimum, with the reactants or the products side by side, and their lowest form can lie well under it. A site alone was relaxed once from the clean stack's structure, with no search for lower forms. Against 10 measured activation energies of H₂'s reaction with dangling bonds and of the H's loss, with zero-point terms, HSE06 was 0.35 eV off on average (16% of their size). That missed our marks, but beat predicting no change between like cases. The others' mean misses were: HISS 0.36 eV (17%), r²SCAN 0.39 eV (18%). At the Si and Ge of a channel, its barriers counted from H₂ in the gas were on average 0.33 eV too low (21%), and its energies to free an H atom 0.48 eV too high (18%). Some of the measured barriers count from H₂ dissolved in the oxide, which could move that first error by 0.1 eV (6%) either way. Those are all in Si, SiGe, SiC or SiO₂, and no other material's, passivant's or step's energy was checked. On SiO₂ on strained Si₀.₅Ge₀.₅(001): The disorder of so small a cell leaves a built-in field of about 0.5 V/nm in the film, in HSE06, which shifts its levels with depth."}], "members": [{"member": "25%: a dangling bond on Si, backed by two Si and one Ge (a model of the Pb1 centre), with Si₀.₇₅Ge₀.₂₅", "note": "In HSE06 and r²SCAN the program warned that an end may lie above its minimum, which would make the barrier from it too low. In HSE06 the path passes a well of at least 0.23 eV, so it is more than one step, and only one of its tops was climbed. In HSE06 the path dips at least 0.08 eV under its start on that side of the top, so the barrier from that dip is higher. In r²SCAN the path passes a well of at least 0.24 eV, so it is more than one step, and only one of its tops was climbed. In r²SCAN the path dips at least 0.05 eV under its start on that side of the top, so the barrier from that dip is higher.", "HSE06": 0.59, "HISS": 0.49, "LC-ωPBE": 0.46, "r²SCAN": 0.49, "r²SCAN+rVV10": 0.41, "RPBE": 0.88}, {"member": "50%: a dangling bond on Si, backed by two Si and one Ge (a model of the Pb1 centre), with Si₀.₅Ge₀.₅", "note": "In HSE06 and r²SCAN the H that is given off ends bonded to Si99, and not as a free atom.", "HSE06": 0.6, "HISS": 0.49, "LC-ωPBE": 0.47, "r²SCAN": 0.5, "r²SCAN+rVV10": 0.43, "RPBE": 0.89}], "agreement": {"margin": 0.05, "all methods": {"on_each_member's_sign": {"agree": 2, "disagree": 0}, "on_each_pair's_order": {"agree": 0, "disagree": 0, "too_close_to_tell": 1}}, "HISS against HSE06": {"on_each_member's_sign": {"agree": 2, "disagree": 0}, "on_each_pair's_order": {"agree": 0, "disagree": 0, "too_close_to_tell": 1}, "mean_difference": -0.105, "mean_absolute_difference_as_percent_of_the_mean_size": 17.6, "mean_absolute_difference_in_changes_between_members_as_percent_of_their_mean_size": null}, "LC-ωPBE against HSE06": {"on_each_member's_sign": {"agree": 2, "disagree": 0}, "on_each_pair's_order": {"agree": 0, "disagree": 0, "too_close_to_tell": 1}, "mean_difference": -0.13, "mean_absolute_difference_as_percent_of_the_mean_size": 21.8, "mean_absolute_difference_in_changes_between_members_as_percent_of_their_mean_size": null}, "r²SCAN against HSE06": {"on_each_member's_sign": {"agree": 2, "disagree": 0}, "on_each_pair's_order": {"agree": 0, "disagree": 0, "too_close_to_tell": 1}, "mean_difference": -0.1, "mean_absolute_difference_as_percent_of_the_mean_size": 16.8, "mean_absolute_difference_in_changes_between_members_as_percent_of_their_mean_size": null}, "r²SCAN+rVV10 against HSE06": {"on_each_member's_sign": {"agree": 2, "disagree": 0}, "on_each_pair's_order": {"agree": 0, "disagree": 0, "too_close_to_tell": 1}, "mean_difference": -0.175, "mean_absolute_difference_as_percent_of_the_mean_size": 29.4, "mean_absolute_difference_in_changes_between_members_as_percent_of_their_mean_size": null}, "RPBE against HSE06": {"on_each_member's_sign": {"agree": 2, "disagree": 0}, "on_each_pair's_order": {"agree": 0, "disagree": 0, "too_close_to_tell": 1}, "mean_difference": 0.29, "mean_absolute_difference_as_percent_of_the_mean_size": 48.7, "mean_absolute_difference_in_changes_between_members_as_percent_of_their_mean_size": null}}}]}